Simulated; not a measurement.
{"formula": "PdHf3S6", "space_group": "R-3", "property": "optical response and colour of a metal", "method": {"name": "r²SCAN", "program": "dft", "known_error": "In our tests on 21 metals, its reflectance near 633 nm missed the measured one by 4 percentage points in the median, but by 19 to 28 in copper, TiN and AuAl₂, and in an earlier test by 38 in VN."}, "notes": ["The spectrum is that of independent particles, without local fields or spin–orbit coupling. The free electrons' damping isn't calculated, but taken as 0.1 eV. The transitions between bands are smeared by 0.1 eV, and their lifetimes, which would smooth peaks and dips, are left out.", "A reflectance is a flat surface's at normal incidence, and the colour is that of its mirror reflection in daylight. They and ε are means over polarisations. The film is free-standing and has that mean ε, and the sunlight is AM1.5G. The sphere is far smaller than the wavelength, and a value for a range is a mean over photon energy. The dip is the lowest clear local minimum from 390 to 750 nm, and its place is only rough."], "caution": "Some of these results are doubtful; see the notes after them.", "values": {"unscreened_plasma_energy_of_free_electrons_eV": null, "polarisation_of_plasmon_and_onset": "none, as they are those of the mean ε", "lowest_plasmon_eV": null, "interband_onset_eV": null, "reflectance_percent": {"450 nm": 30, "550 nm": 25, "633 nm": 31, "650 nm": 32}, "permittivity_at_633_nm": {"ε1": 4.6, "ε2": 7.5}, "dip_in_reflectance": {"wavelength_nm": 540, "reflectance_percent": 25}, "interband_ε2": {"0.5 eV": 14, "0.75 eV": 11, "1 eV": 9.9, "1.25 eV": 10, "1.5 eV": 12, "2 eV": 7.2, "3 eV": 6.5, "5 eV": 5.6}, "colour_CIELAB": {"L*": 59, "a*": 7, "b*": -4, "C*": 8}, "sunlight_absorbed_by_an_opaque_piece_percent": 66, "daylight_through_a_10_nm_film_percent": 55, "width_of_hyperbolic_range_eV": 0.0, "absorption_of_a_small_sphere_in_water_um2_per_um3": {"400 to 700 nm": 13, "700 to 1350 nm": 6.2}, "mean_interband_ε2_from_800_to_2500_nm": 11}, "structure": {"cell": {"a": 6.283, "c": 18.069}, "sites": [["Pd", "3a", 0, 0, 0], ["Hf", "3b", 0, 0, 0.5], ["Hf", "6c", 0, 0, 0.1698], ["S", "18f", 0.0007, 0.3327, 0.5807]], "relaxed_in": "r²SCAN", "starting_structure": "a calculated one from the Alexandria database"}, "ground_state": {"method": "r²SCAN", "program": "dft", "energy_above_hull_meV_per_atom": 57, "magnetic_order": "none"}, "notes_on_the_results": {"notes": ["In this method it is a semimetal, whose few free carriers depend on how the Fermi level is smeared. Their plasma energy comes out about 0.7 eV (0.7 across c and 0.8 along c), which is too rough to count as a value, and the plasmon gets none either.", "Up to 8 eV, the mean ε₂ of the transitions between bands has local peaks of 12 at 1.5 eV, 9.9 at 3.5 eV and 8.5 at 7.0 eV. It is already over 1 at 0.3 eV, the lowest energy that is looked at, so no onset is given.", "At 633 nm, depending on the polarisation, it reflects 32% across c and 29% along c, a contrast of 3 points.", "Between 0.5 and 5 eV, a small sphere of it in water absorbs with its most prominent peak at 2.12 eV, where its cross-section for each volume is 14 μm² per μm³ and ε is 4.6 + 6.6i. By 5 eV that cross-section has risen further, to 37. The sphere's plasmon needs ε₁ near −3.5 and a small ε₂.", "From 7.87 eV to 8 eV, the highest that is looked at, ε₁ is negative for one polarisation and positive for another. But to count as hyperbolic it has to be larger in size than ε₂ in both, and no such range is 0.05 eV wide. Within that stretch it comes nearest at 7.99 eV, where ε is −0.55 + 6.5i across c and 0.69 + 5.9i along c.", "The remaining notes are on the crystal's structure and ground state.", "The ground state's bands, in r²SCAN, touch or overlap only slightly, and that functional can close a real gap."]}, "run_times": {"this_property": ["r²SCAN single point with independent-particle optics (10 atoms, 196 k-points, 146 bands, k·p interpolation between the k-points): 63 s on 4 vCPUs (AMD EPYC)."]}}